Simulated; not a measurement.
{"title": "A matched pair for the selective deposition of HfO₂: Hf(OtBu)₄, with Si(nPr)(OMe)₃ as the inhibitor, on W(110) and on Si₃N₄", "precursor": "Hf(OtBu)₄ [tetrakis(tert-butoxo)hafnium]", "inhibitor": "Si(nPr)(OMe)₃ [trimethoxy(propyl)silane]", "co-reactant": "H₂O [water]", "series": ["Selective deposition: each precursor, after Si(nPr)(OMe)₃ [trimethoxy(propyl)silane], on two surfaces. The first is bare W(110), and the second is amorphous Si₃N₄ with 4.3 NH₂ and 4.3 NH per nm²", "Selective deposition: Hf(OtBu)₄ [tetrakis(tert-butoxo)hafnium], after each inhibitor, on two surfaces. The first is bare W(110), and the second is amorphous Si₃N₄ with 4.3 NH₂ and 4.3 NH per nm²"], "method": "Plane-wave PAW DFT, on periodic slabs. Learned potentials quenched any glass and proposed the poses and paths, and r²SCAN+rVV10 refined the lowest, so it gives the structures, bond lengths and charges. The other functionals' energies are single points on those structures, with hybrids only where the slab has a gap. A lower pose or path may exist, and only a few sorts of first reaction were searched. On a layer those were up to three sorts at what is left of the surface, and one attack on the inhibitor.", "known_errors": "Such calculations failed our test of whether they predict a measured selectivity. A kinetic rule, which we fixed beforehand, turned their energies into a call of growth on one surface, on the other, or with no selectivity. It was right for 22 of 50 published cases (44%), where always saying “no selectivity” is right for 25. Of the 25 selective cases it got 6 and had 3 backwards, and it called 9 of the other 25 selective. Where all the functionals agreed it was right for 19 of 38. On 24 further cases it got 11, as does that same guess. This tests the slabs, the energies and that rule together, and says nothing of any one energy's accuracy. The simpler comparisons of rates that are given here weren't tested themselves, and neither they nor the methods' agreement should be read as a forecast of whether or where a film grows. Each surface is one small, ideal patch, which is taken to stay as it is. A rate is that of the most reactive site that was found, however scarce, so a face with few such sites can seem as reactive as one with many. Steps, grain boundaries, dirt, later reactions, the precursor's decomposition in the gas and the growth of nuclei are left out, so a ratio of first steps' rates isn't a film's selectivity. This method's transition states missed our check against measurements: r²SCAN+rVV10 put 18 of 19, mostly of small molecules on silicon and metals, lower against the gas than experiments do, and was off by 0.38 eV on average (76% of their mean size, or 3.7 decades in a rate at 250 °C), and rev-vdW-DF2 by 0.30 eV (59%). A second check judged r²SCAN+rVV10's mean errors by pass marks that we fixed beforehand. Its measurements are mostly of small molecules, and its desorptions mostly of weakly bound ones, near 200 K. The 55 free-energy barriers to desorption from metals were 22% off, mostly too high, which passes, but is no better than guessing one value for all (rev-vdW-DF2 was 30% off, mostly too low, and misses). Without Au and Ag r²SCAN+rVV10's error is 32%, which would miss. The 31 on bare oxides and graphite were 18% off, which passes (rev-vdW-DF2 was 29% off, and misses). The 20 prefactors of desorption were 1.5 decades off, mostly too high, which only just passes, but is no better than guessing one value for all. The 16 free-energy barriers to a first reaction on metals were 26% off, mostly too low, which misses (rev-vdW-DF2 was 26% off, mostly too low, and misses). The 14 free-energy barriers to a layer's decomposition on metals were 51% off, mostly too high, which misses, and is no better than guessing one value for all (rev-vdW-DF2 was 50% off, and misses). The worst was four times too high, in a perfect layer that left its fragments no free site, and 3 more layers gave no value. The 10 chances that a precursor reacts at a collision were 4.2 decades off, too high in 8, which misses, and is no better than guessing one value for all (rev-vdW-DF2 was 4.0 decades off, too high in 8, and misses). About half of those references are our estimates from the dose that saturates a face, whereas the calculation is for its best site. The 12 chances that H₂ or CH₄ reacts at a collision with a metal were 1.6 decades off, too high in 12, which passes (rev-vdW-DF2 was 1.0 decades off, too high in 10, and passes). The 43 full layers' densities were 27% off, which misses. On metals the outcome was right for 42 of 43 molecules that react on heating, and 18 of 27 that leave whole, which misses. Another 5 of its slowest cases hadn't ended. No rate was checked for a precursor of Mo, Ru or Hf, on a native oxide, or for any precursor on a layer. The Si₃N₄ slab isn't in its lowest form. The values here count from the slab as it was prepared, unless they say otherwise.", "definitions": "Energies are electronic ones, in eV, with no zero-point term. A binding energy, a top and a reaction energy count from the surface and the molecule apart, and are negative where they lie lower. A reaction's top is its highest saddle, or what stands in for one, and its products may lie higher still. Its barrier is that top above the whole molecule's bound state, as it's given. No barrier was searched between that state and the gas or a path's start, so the desorption barrier is taken as the binding's size. A reaction's values are those of the site where its path was followed, and its product may lie lower at another. A table of the fastest reaction's rates takes each method's own fastest at each temperature. But on a layer each reaction's way in from the gas was followed too, and gives the top where it's the harder step. A layer's loss counts from the intact layer, with any co-reactant apart. It's that of one of the better-held molecules, so a weaker one may go sooner, and the last ones later. A method that has no value for it is given r²SCAN+rVV10's in the fates. Those and the uptakes are a freshly dosed layer's, before any co-reactant. A star marks what is bound to the surface, and ·H a molecule or ligand that has taken up a hydrogen.", "rates": {"about": "Rates are by transition-state theory, from each named method's energies on r²SCAN+rVV10's structures, with a value for each temperature. The spread is the range of the methods' logarithms. rev-vdW-DF2 and optB88-vdW are close kin, so their agreement shows little. Gases are ideal, with their translation, rigid rotation, symmetry number and spin. Calculated vibrations are r²SCAN+rVV10's harmonic ones, of the whole molecule and of the surface's light atoms that it engages. A small imaginary one counts as real, and any under 50 cm⁻¹ is raised to that. Estimated vibrations come from a rule of ours, which turns a gas's rigid motions into soft vibrations and is fitted to calculated ones, so their prefactors are only typical ones. On 919 calculated states, most of them outside that fit, it misses the free energy's thermal part by 12% on average (about 13-fold in a rate at 280 °C), and by far more with bulky ligands, so it's shifted to match a like calculated state where there is one. For a bulky precursor that is bonded or reacting on an insulator's layer, that shift instead comes from fits of ours to how tightly its structure is held, made on about 4,000 calculated states. With each face left out in turn, they miss those states' thermal part by 5% on average (about threefold in a rate at 250 °C). They're less sure in the most crowded states, and at a top that is no saddle. On a conductor's layer the same fits are used, and are less sure, since they were made on insulators. They're corrected there by half of their mean miss on the clean face, for that precursor or else for others. Every site is taken to cover 0.2 nm², to match the calculated one, to ignore its neighbours and to trap each molecule that strikes it while it's empty. Desorption follows from that by detailed balance. “At once” marks a constant over kT/h, about 10¹³ s⁻¹, where this theory fails and no spread is given. A reaction's rate is how fast an unreacted site is converted for good, if that were its only reaction. A product can fall back until its by-product leaves, or until a further step uses it up, which is assumed to take a second. Only the time that a site spends unreacted is counted, so a rate can exceed that step's. A layer's group that leaves as a molecule counts as lost only once it's in the gas. An H atom that splits off an arriving molecule on a metal is assumed not to return. The rate includes the wait for a molecule, so it can't exceed the collisions, and methods that all reach that limit may still differ on the barrier. Tunnelling, other conformers and a weakly bound molecule's free gliding are left out, so the spread isn't the whole error. These are single steps on an ideal face, and not rates of growth.", "celsius": [150, 250, 350], "pressures_Pa": {"precursor": 10, "inhibitor": 100, "co-reactant": 100}}, "surfaces": {"W(110)": {"is": "bare W(110)", "work_function_eV": {"r²SCAN+rVV10": 4.99}}, "Si₃N₄": {"is": "amorphous Si₃N₄ with 4.3 NH₂ and 4.3 NH per nm²", "note": "This is one patch of 1.2 nm² of one glass, whose sites differ from each other and from other patches'. Its top has tetrahedra that share an edge, which may be unusually reactive.", "slab's_band_edges_from_the_vacuum_eV": {"r²SCAN+rVV10": {"highest_filled": -4.53, "lowest_empty": -0.76}, "HSE06-D3(BJ)": {"highest_filled": -5.15, "lowest_empty": -0.75}}}}, "precursor_on_the_clean_surfaces": {"W(110)": {"cell": "1.48 nm², 84 atoms before the gas, 3×3 k-points and 540 eV", "whole_molecule": {"held_by": "4 bonds between its Hf and the face's W and 3 bonds between its O and the face's W", "shortest_distances_Å": {"its Hf to the face's W": 2.77, "its O to the face's W": 2.11}, "its_most_stretched_bond": "Hf–O, by 15%", "bader_charge_of_the_bound_molecule_e": -0.73, "binding_energy_eV": {"r²SCAN+rVV10": -3.39, "rev-vdW-DF2": -2.69, "optB88-vdW": -2.88, "spread": "0.70 eV (21%)"}, "vibrations": "calculated", "desorption": {"log10_prefactor_per_second_at_250_C": 24.3, "log10_rate_constant_per_second": {"r²SCAN+rVV10": [-16.8, -8.9, -3.6], "rev-vdW-DF2": [-8.4, -2.1, 2.1], "optB88-vdW": [-10.8, -4.0, 0.5], "spread": [8.4, 6.8, 5.7]}}}, "fastest_reaction_by_r²SCAN+rVV10_at_250_C": {"equation": "Hf(OtBu)₄ → C₁₆H₃₅HfO₄* + H*, by C–H scission", "sort": "scission of one of its C–H bonds", "lengths_at_its_top_Å": {"C–H, parting": 1.47}, "bader_charge_of_the_gas's_atoms_at_its_end_e": -1.64, "barrier_eV": {"r²SCAN+rVV10": 0.48, "rev-vdW-DF2": 0.46, "optB88-vdW": 0.53, "spread": "0.07 eV (15%)"}, "top_eV": {"r²SCAN+rVV10": -2.91, "rev-vdW-DF2": -2.23, "optB88-vdW": -2.36, "spread": "0.68 eV (23%)"}, "reaction_energy_eV": {"r²SCAN+rVV10": -4.15, "rev-vdW-DF2": -3.29, "optB88-vdW": -3.38, "spread": "0.86 eV (21%)"}, "vibrations": "calculated", "log10_prefactor_per_second_at_250_C": 13.2}, "log10_rate_of_the_fastest_reaction_per_site_per_second": {"r²SCAN+rVV10": [4.1, 4.0, 4.0], "rev-vdW-DF2": [4.1, 4.0, 4.0], "optB88-vdW": [4.1, 4.0, 4.0], "spread": [0.0, 0.0, 0.0]}, "other_reactions": [{"equation": "Hf(OtBu)₄ → Hf(OtBu)₃* + OtBu*", "doubts": ["Some of these results are doubtful; see the notes after them."], "r²SCAN+rVV10": {"reaction_energy_eV": -3.65}, "notes_on_the_results": {"doubts": ["At 250 °C its product mostly falls back.", "On its path the molecule comes near its periodic image, so the values include that contact.", "Its reaction energy is that of a lower form of the product, to which no way was calculated."]}}]}, "Si₃N₄": {"cell": "2.33 nm², 210 atoms before the gas, 1×1 k-points and 540 eV", "whole_molecule": {"held_by": "2 bonds between its Hf and the face's N and 1 hydrogen bond between its O and the face's H", "shortest_distances_Å": {"its Hf to the face's N": 2.39, "its O to the face's H": 1.94}, "its_most_stretched_bond": "Hf–O, by 8%", "bader_charge_of_the_bound_molecule_e": -0.11, "binding_energy_eV": {"r²SCAN+rVV10": -1.5, "rev-vdW-DF2": -1.13, "optB88-vdW": -1.64, "HSE06-D3(BJ)": -1.54, "ωB97M-V": -1.7, "spread": "0.57 eV (38%)"}, "vibrations": "calculated", "desorption": {"log10_prefactor_per_second_at_250_C": 24.1, "log10_rate_constant_per_second": {"r²SCAN+rVV10": [7.4, 10.6, 12.7], "rev-vdW-DF2": [11.8, "at once", "at once"], "optB88-vdW": [5.6, 9.2, 11.6], "HSE06-D3(BJ)": [6.9, 10.2, 12.4], "ωB97M-V": [5.0, 8.6, 11.1], "spread": [6.8, null, null]}}}, "fastest_reaction_by_r²SCAN+rVV10_at_250_C": {"equation": "N–H* + Hf(OtBu)₄ → N–Hf(OtBu)₃* + tBuOH", "sort": "exchange of its OtBu with the face's N–H", "lengths_at_its_top_Å": {"N–H, parting": 1.28, "H–O, forming": 1.25, "Hf–N, forming": 2.27}, "barrier_eV": {"r²SCAN+rVV10": 0.52, "rev-vdW-DF2": 0.48, "optB88-vdW": 0.52, "HSE06-D3(BJ)": 0.53, "ωB97M-V": 0.63, "spread": "0.15 eV (29%)"}, "top_eV": {"r²SCAN+rVV10": -0.98, "rev-vdW-DF2": -0.64, "optB88-vdW": -1.12, "HSE06-D3(BJ)": -1.01, "ωB97M-V": -1.07, "spread": "0.48 eV (49%)"}, "reaction_energy_with_the_by_product_in_the_gas_eV": {"r²SCAN+rVV10": -0.61, "rev-vdW-DF2": -0.39, "optB88-vdW": -0.69, "HSE06-D3(BJ)": -0.77, "ωB97M-V": -0.72, "spread": "0.38 eV (62%)"}, "desorption_barrier_of_the_by_product_eV": {"r²SCAN+rVV10": 0.7, "rev-vdW-DF2": 0.57, "optB88-vdW": 0.77, "HSE06-D3(BJ)": 0.62, "ωB97M-V": 0.8, "spread": "0.23 eV (33%)"}, "vibrations": "calculated", "log10_prefactor_per_second_at_250_C": 13.2}, "log10_rate_of_the_fastest_reaction_per_site_per_second": {"r²SCAN+rVV10": [4.0, 2.7, 1.1], "rev-vdW-DF2": [1.0, -0.6, -1.6], "optB88-vdW": [4.1, 3.7, 2.2], "HSE06-D3(BJ)": [4.1, 3.0, 1.4], "ωB97M-V": [4.1, 3.5, 1.9], "spread": [3.1, 4.3, 3.8]}}}, "inhibitor_on_the_clean_surfaces": {"W(110)": {"cell": "1.13 nm², 64 atoms before the gas, 3×3 k-points and 540 eV", "doubts": ["Some of these results are doubtful; see the notes after them."], "whole_molecule": {"held_by": "2 bonds between its Si and the face's W and 4 bonds between its O and the face's W", "shortest_distances_Å": {"its Si to the face's W": 2.61, "its O to the face's W": 2.15}, "its_most_stretched_bond": "Si–O, by 26%", "bader_charge_of_the_bound_molecule_e": -0.95, "binding_energy_eV": {"r²SCAN+rVV10": -2.41, "rev-vdW-DF2": -2.03, "optB88-vdW": -2.0, "spread": "0.41 eV (17%)"}, "vibrations": "calculated", "desorption": {"log10_prefactor_per_second_at_250_C": 21.8, "log10_rate_constant_per_second": {"r²SCAN+rVV10": [-6.4, -1.0, 2.6], "rev-vdW-DF2": [-1.8, 2.7, 5.8], "optB88-vdW": [-1.5, 3.0, 6.0], "spread": [4.9, 4.0, 3.4]}}}, "fastest_reaction_by_r²SCAN+rVV10_at_250_C": {"equation": "Si(nPr)(OMe)₃ → C₆H₁₅O₃Si* + H*, by C–H scission", "doubts": ["Some of these results are doubtful; see the notes after them."], "sort": "scission of one of its C–H bonds", "lengths_at_its_top_Å": {"C–H, parting": 1.46}, "bader_charge_of_the_gas's_atoms_at_its_end_e": -1.93, "barrier_eV": {"r²SCAN+rVV10": 0.49, "rev-vdW-DF2": 0.49, "optB88-vdW": 0.56, "spread": "0.07 eV (14%)"}, "top_eV": {"r²SCAN+rVV10": -1.93, "rev-vdW-DF2": -1.54, "optB88-vdW": -1.44, "spread": "0.49 eV (25%)"}, "reaction_energy_eV": {"r²SCAN+rVV10": -3.48, "rev-vdW-DF2": -2.91, "optB88-vdW": -2.77, "spread": "0.71 eV (20%)"}, "vibrations": "calculated and estimated", "log10_prefactor_per_second_at_250_C": 13.6, "notes_on_the_results": {"doubts": ["In its product's settled form a further bond (Si–O) is 53% longer than in the gas, and so has all but parted.", "Its reaction energy is that of a lower form of the product, to which no way was calculated."]}}, "log10_rate_of_the_fastest_reaction_per_site_per_second": {"r²SCAN+rVV10": [5.3, 5.3, 5.2], "rev-vdW-DF2": [5.3, 5.3, 5.2], "optB88-vdW": [5.3, 5.3, 5.2], "spread": [0.0, 0.0, 0.0]}, "other_reactions": [{"equation": "Si(nPr)(OMe)₃ → Si(nPr)(OMe)₂* + OMe*", "doubts": ["Some of these results are doubtful; see the notes after them."], "r²SCAN+rVV10": {"reaction_energy_eV": -3.14}, "notes_on_the_results": {"doubts": ["Its reaction energy is that of a lower form of the product, to which no way was calculated."]}}], "notes_on_the_results": {"doubts": ["The bound molecule has a bond far longer than in the gas (Si–O, by 26%), so it's only loosely called whole."]}}, "Si₃N₄": {"cell": "1.16 nm², 105 atoms before the gas, 1×1 k-points and 540 eV", "whole_molecule": {"held_by": "3 hydrogen bonds between its O and the face's H", "shortest_distances_Å": {"its O to the face's H": 2.13}, "bader_charge_of_the_bound_molecule_e": -0.01, "binding_energy_eV": {"r²SCAN+rVV10": -0.92, "rev-vdW-DF2": -0.81, "optB88-vdW": -1.1, "HSE06-D3(BJ)": -0.98, "ωB97M-V": -1.02, "spread": "0.29 eV (32%)"}, "vibrations": "calculated", "desorption": {"log10_prefactor_per_second_at_250_C": 19.6, "log10_rate_constant_per_second": {"r²SCAN+rVV10": [10.0, 11.8, 13.1], "rev-vdW-DF2": [11.3, 12.9, "at once"], "optB88-vdW": [7.8, 10.1, 11.6], "HSE06-D3(BJ)": [9.3, 11.3, 12.6], "ωB97M-V": [8.8, 10.9, 12.3], "spread": [3.5, 2.8, null]}}}, "fastest_reaction_by_r²SCAN+rVV10_at_250_C": {"equation": "N–H* + Si(nPr)(OMe)₃ → N–Si(nPr)(OMe)₂* + MeOH", "sort": "exchange of its OMe with the face's N–H", "lengths_at_its_top_Å": {"N–H, parting": 1.06, "Si–O, parting": 2.54, "H–O, forming": 1.56, "Si–N, forming": 1.83}, "barrier_eV": {"r²SCAN+rVV10": 1.37, "rev-vdW-DF2": 1.28, "optB88-vdW": 1.34, "HSE06-D3(BJ)": 1.37, "ωB97M-V": 1.48, "spread": "0.20 eV (15%)"}, "top_eV": {"r²SCAN+rVV10": 0.45, "rev-vdW-DF2": 0.47, "optB88-vdW": 0.24, "HSE06-D3(BJ)": 0.4, "ωB97M-V": 0.47, "spread": "0.23 eV (51%)"}, "reaction_energy_with_the_by_product_in_the_gas_eV": {"r²SCAN+rVV10": -0.14, "rev-vdW-DF2": -0.08, "optB88-vdW": -0.25, "HSE06-D3(BJ)": -0.33, "ωB97M-V": -0.2, "spread": "0.25 eV (179%)"}, "desorption_barrier_of_the_by_product_eV": {"r²SCAN+rVV10": 0.53, "rev-vdW-DF2": 0.48, "optB88-vdW": 0.59, "HSE06-D3(BJ)": 0.5, "ωB97M-V": 0.55, "spread": "0.11 eV (21%)"}, "vibrations": "calculated", "log10_prefactor_per_second_at_250_C": 10.9}, "log10_rate_of_the_fastest_reaction_per_site_per_second": {"r²SCAN+rVV10": [-9.3, -8.2, -7.5], "rev-vdW-DF2": [-9.6, -8.5, -7.7], "optB88-vdW": [-6.8, -6.2, -5.8], "HSE06-D3(BJ)": [-8.7, -7.7, -7.0], "ωB97M-V": [-9.5, -8.4, -7.6], "spread": [2.8, 2.3, 1.9]}}}, "inhibitor_layers": {"W(110)": {"form": "a layer of SiC₅H₁₃O₂ and CH₂O from Si(nPr)(OMe)₃, held by Si–W and O–W bonds (Si(nPr)(OMe)₃ → SiC₅H₁₃O₂* + CH₂O* + ½ H₂)", "doubts": ["Some of these results are doubtful; see the notes after them."], "molecules_in_the_cell": 3, "molecules_per_nm2": 2.0, "height_Å": 6.3, "bonds_to_the_face_of_its_largest_fragment": {"Si–W": {"for_each_molecule": 1.0, "mean_Å": 2.51}, "O–W": {"for_each_molecule": 2.0, "mean_Å": 2.21}}, "share_of_the_face_hidden_from_above": 0.98, "widest_opening_from_above_Å": 0.8, "widest_opening_with_one_missing_Å": 5.0, "energy_of_adding_the_first_eV": {"r²SCAN+rVV10": -2.94, "rev-vdW-DF2": -2.58, "optB88-vdW": -2.53, "spread": "0.41 eV (14%)"}, "loss_by_heat": {"equation": "C₅H₁₃O₂Si* → C₃H₇* + C₂H₆O₂Si*", "doubts": ["Some of these results are doubtful; see the notes after them."], "top_eV": {"r²SCAN+rVV10": 1.56, "rev-vdW-DF2": 1.5, "optB88-vdW": 1.53, "spread": "0.06 eV (4%)"}, "reaction_energy_eV": {"r²SCAN+rVV10": 1.3, "rev-vdW-DF2": 1.28, "optB88-vdW": 1.33, "spread": "0.05 eV (4%)"}, "vibrations": "estimated", "notes_on_the_results": {"doubts": ["By r²SCAN+rVV10 at 250 °C its product mostly falls back, so its rate of crossing is an upper limit on its decomposing by this path.", "A stretch of its way has no located saddle, and a higher one may lie there.", "Its top has no imaginary vibration among the atoms that were moved, so it's very flat, or needs more of the face to move.", "In C₅H₁₃O₂Si* → C₃H₇* + C₂H₆O₂Si* nothing was followed to the gas. Its products lie where the path ended, which may be far above their lowest places. So the molecule may decompose nearly as fast as it crosses that top.", "Its molecules also rest on the face by a fully bonded N, O or S. Scissions at that atom weren't searched, so the layer may go far sooner than this."]}}, "notes_on_the_results": {"doubts": ["The program warned of the cell with 4 molecules (density in vacuum)."]}}, "Si₃N₄": {"no_layer": "No layer was built, since by r²SCAN+rVV10 the whole molecule leaves within a second even at 100 °C, and no reaction that was found would leave a lasting product within an hour at 1 kPa and up to 400 °C."}}, "precursor_on_a_full_layer": {"W(110)": {"note": "These take the layer as given, though r²SCAN+rVV10 doesn't show it to stay at 350 °C.", "cell": "1.48 nm², with 159 atoms in the slab and its layer, 2×2 k-points and a cutoff of 540 eV", "whole_molecule": {"held_by": "no bond or hydrogen bond, going by distances", "shortest_distances_Å": {"its H to an inhibitor's H": 2.23}, "height_of_its_Hf_above_the_undisturbed_layer's_highest_heavy_atom_Å": 1.6, "bader_charge_of_the_bound_molecule_e": 0.01, "binding_energy_eV": {"r²SCAN+rVV10": -1.07, "rev-vdW-DF2": -0.9, "optB88-vdW": -1.41, "spread": "0.51 eV (48%)"}, "vibrations": "estimated", "desorption": {"log10_prefactor_per_second_at_250_C": 20.8, "log10_rate_constant_per_second": {"r²SCAN+rVV10": [9.4, 11.6, 13.1], "rev-vdW-DF2": [11.4, "at once", "at once"], "optB88-vdW": [5.3, 8.3, 10.3], "spread": [6.1, null, null]}}}, "fastest_reaction_by_r²SCAN+rVV10_at_250_C": {"equation": "Hf(OtBu)₄ → C₁₆H₃₅HfO₄* + H*, by C–H scission", "doubts": ["Some of these results are doubtful; see the notes after them."], "sort": "scission of one of its C–H bonds", "lengths_at_its_top_Å": {"C–H, parting": 1.59}, "barrier_eV": {"r²SCAN+rVV10": 2.06, "rev-vdW-DF2": 2.12, "optB88-vdW": 2.06, "spread": "0.06 eV (3%)"}, "top_eV": {"r²SCAN+rVV10": 0.99, "rev-vdW-DF2": 1.22, "optB88-vdW": 0.64, "spread": "0.58 eV (59%)"}, "reaction_energy_eV": {"r²SCAN+rVV10": 0.07, "rev-vdW-DF2": 0.4, "optB88-vdW": -0.2, "spread": "0.60 eV"}, "vibrations": "estimated", "log10_prefactor_per_second_at_250_C": 10.2, "notes_on_the_results": {"doubts": ["By r²SCAN+rVV10 at 250 °C its H could return within a second, so its rate holds only if that H is carried off.", "Its saddle wasn't followed down to the reactants and the products.", "The search moved inhibitors by up to 2.5 Å across the face, and the energies include that. No barrier to those moves was calculated, so the layer may block more than this shows."]}}, "log10_rate_of_the_fastest_reaction_per_site_per_second": {"r²SCAN+rVV10": [-17.2, -15.3, -13.9], "rev-vdW-DF2": [-20.0, -17.5, -15.8], "optB88-vdW": [-13.2, -12.0, -11.1], "spread": [6.8, 5.5, 4.7]}}}, "precursor_on_a_layer_with_one_molecule_missing": {"W(110)": {"note": "These take the layer as given, though r²SCAN+rVV10 doesn't show it to stay at 350 °C.", "cell": "1.48 nm², with 134 atoms in the slab and its layer, 2×2 k-points and a cutoff of 540 eV", "not_searched": ["No further reaction was searched, since in the learned potential the precursor reacts freely with the face itself."], "whole_molecule": {"held_by": "no bond or hydrogen bond, going by distances", "shortest_distances_Å": {"its H to the face's W": 2.46}, "height_of_its_Hf_above_the_undisturbed_layer's_highest_heavy_atom_Å": 1.5, "bader_charge_of_the_bound_molecule_e": -0.06, "binding_energy_eV": {"r²SCAN+rVV10": -1.29, "rev-vdW-DF2": -1.08, "optB88-vdW": -1.61, "spread": "0.53 eV (41%)"}, "vibrations": "estimated", "desorption": {"log10_prefactor_per_second_at_250_C": 20.8, "log10_rate_constant_per_second": {"r²SCAN+rVV10": [6.8, 9.5, 11.3], "rev-vdW-DF2": [9.2, 11.5, 13.0], "optB88-vdW": [3.0, 6.4, 8.7], "spread": [6.2, 5.1, 4.3]}}}, "fastest_reaction_by_r²SCAN+rVV10_at_250_C": {"equation": "Hf(OtBu)₄ → C₁₆H₃₅HfO₄* + H*, by C–H scission", "sort": "scission of one of its C–H bonds", "lengths_at_its_top_Å": {"C–H, parting": 1.5}, "barrier_eV": {"r²SCAN+rVV10": 0.75, "rev-vdW-DF2": 0.74, "optB88-vdW": 0.83, "spread": "0.09 eV (12%)"}, "top_eV": {"r²SCAN+rVV10": -0.55, "rev-vdW-DF2": -0.34, "optB88-vdW": -0.78, "spread": "0.44 eV (80%)"}, "reaction_energy_eV": {"r²SCAN+rVV10": -2.0, "rev-vdW-DF2": -1.6, "optB88-vdW": -2.0, "spread": "0.40 eV (20%)"}, "vibrations": "estimated", "log10_prefactor_per_second_at_250_C": 11.8, "notes_on_the_results": {"doubts": ["The search met a form of the layer that lies 0.20 eV below the one that it was given, and its energies count from that."]}}, "log10_rate_of_the_fastest_reaction_per_site_per_second": {"r²SCAN+rVV10": [2.8, 1.3, 0.2], "rev-vdW-DF2": [0.4, -0.7, -1.4], "optB88-vdW": [3.9, 3.4, 2.1], "spread": [3.5, 4.1, 3.5]}, "notes_on_the_results": {"doubts": ["The search met a form of the layer that lies 0.20 eV below the one that it was given, and its energies count from that."]}}}, "comparison": {"about": "These are calculated steps on ideal slabs, and no forecast of whether or where a film grows, even where the methods agree. A rule that we built on such steps called 22 of 50 published cases of selective deposition rightly (44%), where always saying “no selectivity” gets 25. What follows comes from the same states as the rates above. The precursor's uptake is how often an empty site gains it for at least a second. Where the bound molecule stays that long, every collision is assumed to count, less any that a calculated saddle before that state turns back. Otherwise it's the collisions times the chance of its likeliest reaction that leaves its central atom there. It has a range where a product can fall back or carry that atom off, or where the whole molecule, if it ignored its neighbours, would fill most sites but leaves within a second, as the further step that uses that state up takes a second or no time. Where r²SCAN+rVV10 has a by-product leave within that second, its calculated exit is the further step, and gives no range. By our own criterion the inhibitor stays where a lone molecule takes the layer's form within 100 s at 100 Pa, and then can't return to the gas within a second. A form that loses an H to a metal, or an acidic one to a bare metallic nitride's N or a metal's adsorbed O (whose hop to the metal is assumed), stays instead unless it's over 0.2 eV uphill in free energy, with that H adsorbed or gone as H₂ at 0.1 Pa, and always where we lack the H's energy. The layer is then taken to be complete, unless heat removes one of its molecules, or takes one over the top of a scission on a metal (other than a β hydrogen's), within a second, which may only thin it, and the precursor then has no rate. Nor has it where a form that wouldn't last crosses such a top, or loses one of two fragments other than H, sooner than it returns to the gas. Otherwise, where no form stays the surface is taken to be clean, though a few molecules may still break there, and where only another form does, whose layer wasn't calculated, the precursor has no rate. A layer is full by our own cut-off on what a further molecule gains, and a missing molecule's site is as it was before the inhibitor came. Further bonds, cross-links and reactions of a molecule's leftover ligands are left out, and only a few sorts of loss were searched. A form that has given off a by-product is assumed not to return, though on a hydroxylated oxide it might, by taking a neighbouring OH's proton.", "the_inhibitor's_fate": {"W(110)": {"note": "These leave out a possible way of decomposing, which wasn't searched.", "r²SCAN+rVV10": ["stays unless it decomposes", "stays unless it decomposes", "may decompose"], "rev-vdW-DF2": ["stays unless it decomposes", "stays unless it decomposes", "may decompose"], "optB88-vdW": ["stays unless it decomposes", "stays unless it decomposes", "may decompose"]}, "Si₃N₄": {"r²SCAN+rVV10": ["reacts too slowly to stay", "reacts too slowly to stay", "reacts too slowly to stay"], "rev-vdW-DF2": ["reacts too slowly to stay", "reacts too slowly to stay", "reacts too slowly to stay"], "optB88-vdW": ["reacts too slowly to stay", "reacts too slowly to stay", "reacts too slowly to stay"], "HSE06-D3(BJ)": ["reacts too slowly to stay", "reacts too slowly to stay", "reacts too slowly to stay"], "ωB97M-V": ["reacts too slowly to stay", "reacts too slowly to stay", "reacts too slowly to stay"]}}, "log10_of_the_precursor's_uptake_on_W(110)_over_that_on_Si₃N₄": {"without the inhibitor": {"r²SCAN+rVV10": [0.0, 1.4, 2.8], "rev-vdW-DF2": [3.1, 4.6, 5.6], "optB88-vdW": [0.0, 0.3, 1.7], "spread": [3.1, 4.3, 3.9]}}, "at_250_C": {"the inhibitor": "By r²SCAN+rVV10, on W(110) the inhibitor stays unless it decomposes, and on Si₃N₄ it reacts too slowly to stay. On W(110) heat breaks up a better-held molecule of the layer in very roughly 10^2 s (C₅H₁₃O₂Si* → C₃H₇* + C₂H₆O₂Si*, +1.3 eV), though its fragments lie so high, where its path ended, that they would nearly always rejoin. What that leaves can differ from the calculated gap. On W(110) the layer may decompose far sooner than calculated, by a scission that wasn't searched. On W(110) each of its molecules keeps a reactive group on its Si, whose further reactions are left out. On W(110) no rate is given for the layer's loss by H₂O.", "without the inhibitor": "By r²SCAN+rVV10, on W(110) the precursor binds by 3.4 eV and stays, and is assumed to be taken up at every collision, which is an upper limit, as any barrier on its way in is left out. On Si₃N₄ the precursor is taken up by reacting (N–H* + Hf(OtBu)₄ → N–Hf(OtBu)₃* + tBuOH), at about 10^3 s⁻¹. Its calculated uptake is at least tenfold faster on W(110) by r²SCAN+rVV10 and rev-vdW-DF2, but within tenfold on the two by optB88-vdW. It's over 1 s⁻¹ on both by r²SCAN+rVV10 and optB88-vdW."}}, "run_times": {"about": "Measured hours of all the calculations that this pair draws on, most of which other records share. A card is a GPU.", "programs": ["dft", "dft", "PET-MAD-S 1.6.0", "simple-dftd3 1.7"], "r²SCAN+rVV10": {"core_hours": 2966.81}, "rev-vdW-DF2": {"core_hours": 209.14}, "optB88-vdW": {"core_hours": 222.98}, "HSE06-D3(BJ)": {"core_hours": 0.11, "card_hours": 0.06}, "ωB97M-V": {"core_hours": 0.24, "card_hours": 0.17}, "searches, and other runs": {"core_hours": 666.53, "card_hours": 0.18}}}